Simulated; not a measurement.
{"formula": "EuZn2Si2", "space_group": "I4/mmm", "property": "magnetic moments under pressure", "method": {"name": "r²SCAN, from cells of slightly less and more volume with the shape and atoms relaxed, at 0 K", "program": "dft", "known_error": "In our tests of r²SCAN on three strongly magnetic metals, the net moment's fall with pressure was within 12% of the measured one in two of them, but three times too small in YFe₂, and in 29 crystals whose d ln m/d ln V was 1 or more, another meta-GGA found no magnetic order in half, and typically differed by a factor of two in the rest."}, "notes": ["The remaining notes are on the crystal's structure and ground state.", "r²SCAN puts Eu's filled 4f levels too high, which narrows the gap of a compound of divalent Eu or closes it, and its volume can be 5% too small.", "r²SCAN can choose the wrong magnetic order in a metal."], "caution": "The crystal's structure or ground state is in some doubt; see the notes after the results.", "values": {"log_moment_slope_with_log_volume": -0.02, "hydrostatic_bulk_modulus_GPa": 75.9}, "structure": {"cell": {"a": 4.236, "c": 10.128}, "sites": [["Eu", "2a", 0, 0, 0], ["Zn", "4d", 0, 0.5, 0.25], ["Si", "4e", 0, 0, 0.3835]], "relaxed_in": "r²SCAN", "starting_structure": "a calculated one from the Materials Project"}, "ground_state": {"method": "r²SCAN", "program": "dft", "energy_above_hull_meV_per_atom": 0, "magnetic_order": "ferromagnetic"}, "notes_on_the_results": {"notes": ["With 2% less and more volume (steps of 0.02 in ln V), and the shape and atoms relaxed, in the same magnetic order, the pressure changes by +1.59 and −1.45 GPa, which is a bulk modulus of 75.9 GPa. Each 1% of volume changes a by 0.38% and c by 0.23%.", "The integral of the spin density's size, which is 1.44 μB per atom, changes by +0.04% when squeezed and by −0.04% when stretched, so d ln m/d ln V is −0.02. The net moment changes by −0.002 and +0.001 μB per formula unit.", "The remaining notes are on the crystal's structure and ground state.", "Learned potentials relaxed some other structures of this formula and put them higher, and DFT didn't calculate them, so one may still be lower."]}, "run_times": {"this_property": ["r²SCAN relaxation in a fixed cell, 5 runs (5 atoms, 972 k-points, spin-polarised): from 7 s (1 step) to 16 s (3 steps) on 16 vCPUs (AMD EPYC), summing to 57 s."]}}